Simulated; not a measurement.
{"formula": "La12SnSi6", "space_group": "Im-3", "property": "relaxed structure and formation energy", "method": {"name": "r²SCAN", "program": "dft", "known_error": "On alloys and other crystals with few anions or none in our tests, it missed measured formation enthalpies by 0.05 eV per atom and volumes by 1.5% on average. Its competing phases and elements may have used any of our builds. Put on one zero, their energies agreed within 0.13 meV per atom in nine of ten, but about one magnetic run in fifty ended in another state."}, "notes": ["A learned potential took the relaxation's first steps, and DFT finished it. No distortion of lower symmetry was looked for, except any that an order of spins or orbitals brings, so the crystal may be unstable against one.", "The values with spin–orbit coupling rest on a further run, with no atom moved. All the others leave it out.", "The hull is built from a list of measured and predicted phases of these elements, in the same method. Most of those were relaxed by a learned potential and then loosely by DFT, which in a few left the potential's cell as it was.", "The states at the Fermi level are averaged over about 0.1 eV.", "The formation energy is relative to double hcp La, grey Sn and diamond Si.", "Our list of phases has no other structure of this formula, so none was compared.", "r²SCAN puts grey tin, the reference for Sn, about 0.1 eV per atom too far below white tin, the metal (against the real difference in Mehl et al., arXiv:2010.07168). So a metal's formation energy can be about 0.1 eV too high for each Sn atom, as our fit to measured intermetallics also finds, with a wide scatter. That changes its energy above the hull only where elemental Sn is a competing phase."], "structure": {"cell": {"a": 10.53}, "sites": [["La", "24g", 0, 0.1895, 0.298], ["Sn", "2a", 0, 0, 0], ["Si", "12e", 0.1112, 0, 0.5]], "relaxed_in": "r²SCAN", "before_relaxation": {"source": "a calculated one from the Alexandria database", "space_group": "Im-3", "cell": {"a": 10.477}, "sites": [["La", "24g", 0, 0.1893, 0.2966], ["Sn", "2a", 0, 0, 0], ["Si", "12e", 0.1121, 0, 0.5]]}}, "values": {"formation_energy_eV_per_atom": -0.64, "energy_above_hull_meV_per_atom": 53, "cohesive_energy_eV_per_atom": 4.77, "band_gap_eV": 0.0, "states_at_fermi_level_per_eV_per_atom": 0.59, "unenhanced_sommerfeld_coefficient_mJ_per_K2_per_mol_of_atoms": 1.4, "density_g_per_cm3": 5.56, "volume_Å3_per_atom": 30.72, "magnetic_order": "none", "formation_energy_with_spin_orbit_eV_per_atom": -0.642, "band_gap_with_spin_orbit_eV": 0.0, "states_at_fermi_level_with_spin_orbit_per_eV_per_atom": 0.58, "dimensions_of_bonding": 3, "is_polar": false, "nearest_neighbours_Å": {"Si–Si": 2.34, "La–Si": 2.99, "La–Sn": 3.72}, "neighbours": {"La": "4 Si (1 at 2.99, 2 at 3.14 and 1 at 3.82 Å), 1 Sn at 3.72 Å and 9 La (4 at 3.89, 4 at 3.90 and 1 at 3.99 Å)", "Sn": "12 La at 3.72 Å [icosahedron]", "Si": "1 Si at 2.34 Å and 8 La (2 at 2.99, 4 at 3.14 and 2 at 3.82 Å)"}, "lowest_mixture_of_other_formulas": [{"formula": "La5Si3", "space_group": "I4/mcm", "share_of_atoms": 0.561, "formation_energy_eV_per_atom": -0.676, "structure_is_from": "the Materials Project"}, {"formula": "La5SnSi2", "space_group": "I4/mcm", "share_of_atoms": 0.421, "formation_energy_eV_per_atom": -0.744, "structure_is_from": "Alexandria"}, {"formula": "La", "share_of_atoms": 0.018}], "energy_above_that_mixture_meV_per_atom": 53}, "notes_on_the_results": {"notes": ["No lower state came from starting with parallel spins. The first, coarse run had moments, which died in the relaxation."]}, "run_times": {"relaxation_and_ground_state": ["The learned potential PET-MAD, first guess at the structure, which DFT may not use (19 atoms): 8 s on 4 vCPUs (AMD EPYC).", "r²SCAN single point, 2 runs (19 atoms): 19 s (5×5×5 k-mesh, light settings) and 31 s (3×3×3 k-mesh, spin-polarised) on 4 vCPUs (AMD EPYC).", "r²SCAN single point, 3 runs (19 atoms): from 12 s (6×6×6 k-mesh) to 13 s (5×5×5 k-mesh, spin-polarised, light settings) on 16 vCPUs (AMD EPYC), summing to 38 s.", "r²SCAN relaxation, 2 runs (19 atoms, 4×4×4 k-mesh, spin-polarised, 5 steps): 44 to 55 s each on 16 vCPUs (AMD EPYC).", "r²SCAN single point with band energies (19 atoms, 5×5×5 k-mesh, bands at 35 k-points): 20 s on 16 vCPUs (AMD EPYC).", "r²SCAN single point with density of states (19 atoms, 32 k-points, 256-point k-mesh for the density of states): 12 s on 16 vCPUs (AMD EPYC).", "r²SCAN+SOC single point with density of states (19 atoms, 32 k-points, 256-point k-mesh for the density of states): 37 s on 16 vCPUs (AMD EPYC).", "Together these used 59 vCPU-minutes."]}}